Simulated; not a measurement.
{"formula": "Sr2CaSe3", "space_group": "Immm", "property": "effective masses", "method": {"name": "r²SCAN+rVV10 without spin–orbit coupling or phonons, as the bare bands' conductivity masses, averaged over each edge's carriers at 300 K", "program": "The DFT code and BoltzTraP2 26.3.1", "known_error": "In our tests against HSE06 with spin–orbit coupling, r²SCAN's mean masses were 8% off for the electrons of 12 semiconductors and 13% off for the holes of nine, which were mostly too light."}, "notes": ["A carrier's mass is the harmonic mean over directions.", "The distance to the next band is the least at one k-point, among the states within 0.1 eV of the edge.", "Coordinates of k are in the reciprocal axes of the conventional cell.", "The remaining notes are on the crystal's structure and ground state.", "The gap in r²SCAN+rVV10 is typically 20 to 30% too narrow, by our tests."], "structure": {"cell": {"a": 4.332, "b": 6.15, "c": 13.011}, "sites": [["Sr", "4i", 0, 0, 0.3326], ["Ca", "2a", 0, 0, 0], ["Se", "2d", 0.5, 0, 0.5], ["Se", "4j", 0.5, 0, 0.1593]], "relaxed_in": "r²SCAN+rVV10", "starting_structure": "a calculated one from the Alexandria database"}, "values": {"electron_mass_mₑ": 0.4, "electron_masses_by_direction_mₑ": {"along a": 0.39, "along c": 0.4, "along b": 0.41}, "electron_density_of_states_mass_mₑ": 0.95, "effective_density_of_conduction_states_at_300_K_per_cm3": 2.3e+19, "conduction_bottom_at": "zone-boundary point k = (0, 0, 1)", "distance_to_the_next_conduction_band_eV": 0.63, "hole_mass_mₑ": 0.8, "hole_masses_by_direction_mₑ": {"along b": 0.75, "along a": 0.82, "along c": 0.83}, "hole_density_of_states_mass_mₑ": 1.5, "effective_density_of_valence_states_at_300_K_per_cm3": 4.4e+19, "valence_top_at": "Γ", "distance_to_the_next_valence_band_eV": 0.0}, "ground_state": {"method": "r²SCAN+rVV10", "program": "dft", "energy_above_hull_meV_per_atom": 14, "magnetic_order": "none"}, "run_times": {"this_property": ["r²SCAN+rVV10 single point with band energies (6 atoms, 48 k-points, bands at 65 k-points): 14 s on 4 vCPUs (AMD EPYC).", "r²SCAN+rVV10 single point with band energies, 5 runs (6 atoms, 48 k-points): from 9 s (bands at 251 k-points) to 15 s (bands at 320 k-points) on 16 vCPUs (AMD EPYC), summing to 57 s.", "BoltzTraP2, band interpolation and Boltzmann transport (6 atoms, 5 bands, 762 irreducible k-points): 23 s on 4 vCPUs (Intel Xeon).", "Together these used 18 vCPU-minutes."]}}